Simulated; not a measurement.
{"formula": "WSe2", "space_group": "P-6m2", "property": "lattice thermal conductivity", "of": {"temperature_K": 300}, "method": {"name": "harmonic phonons by finite displacements in r²SCAN+rVV10", "program": "Our DFT code for the forces and phonopy 4.13 for the interpolation, with our own scripts for the force constants and sums", "known_error": "In our tests of r²SCAN, 11 of 136 crystals with a measured structure had an imaginary mode, and in 7 crystals whose lowest mode was at 20i to 73i cm⁻¹, VASP's lay within 9 cm⁻¹ of it."}, "notes": ["The values leave out spin–orbit coupling.", "The remaining notes are on the crystal's structure and ground state.", "The gap in r²SCAN+rVV10 is typically 20 to 30% too narrow, by our tests.", "With spin–orbit coupling a gap in r²SCAN+rVV10 is usually too narrow, so it needn't be nearer the real one than the gap without."], "caution": "Some of these results are doubtful; see the notes after them.", "values": {"conductivity_W_per_m_K": null}, "structure": {"cell": {"a": 3.297, "c": 7.185}, "sites": [["W", "1a", 0, 0, 0], ["Se", "2h", "1/3", "2/3", 0.2319]], "relaxed_in": "r²SCAN+rVV10", "starting_structure": "a calculated one from the Alexandria database"}, "ground_state": {"method": "r²SCAN+rVV10", "program": "our DFT code", "energy_above_hull_meV_per_atom": 27, "magnetic_order": "none"}, "notes_on_the_results": {"notes": ["No conductivity was calculated, since the Boltzmann equation needs every phonon to be real.", "There are imaginary modes at 1 of the 8 wavevectors that were calculated. The lowest calculated mode is 14i cm⁻¹ at A. It has 54% of its kinetic energy on W and 46% on Se, and moves the atoms mostly perpendicular to c. So the crystal would probably distort at 0 K, unless zero-point motion prevents it. Heat can make such a structure stable, which harmonic phonons can't show.", "The remaining notes are on the crystal's structure and ground state.", "The crystal lies 27 meV per atom above another structure of this formula, a measured one (COD 9012193) in space group P6_3/mmc."]}, "run_times": {"this_property": ["Our DFT code, r²SCAN+rVV10 single point, 5 runs (3 atoms, 864 k-points): 12 to 34 s each on 4 vCPUs (AMD EPYC), summing to 2.3 min.", "Our DFT code, r²SCAN+rVV10 single point, 20 runs: from 11 s (6 atoms, 432 k-points) to 41 s (12 atoms, 216 k-points) on 16 vCPUs (AMD EPYC), summing to 7.6 min.", "Our DFT code, r²SCAN DFPT permittivity and Born charges with their ground state (3 atoms, 256 k-points, 605-point k-mesh for the density and further k-points of its own for the field's response): 34 s on 4 vCPUs (AMD EPYC).", "phonopy, phonon spectrum and thermal properties from given force constants (3 atoms): 2 s on 4 vCPUs (AMD EPYC).", "phonopy, phonon density of states from given force constants (3 atoms): 2 s on 4 vCPUs (AMD EPYC).", "Together these used 2.2 vCPU-hours."]}}